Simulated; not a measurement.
{"film": "amorphous In–Ga–Zn oxide (In:Ga:Zn = 5:1:3)", "defect": "an oxygen vacancy", "method": "Plane-wave PAW DFT in VASP 6.6.1, with the potentials In_d, Ga_d_GW, Zn, O and H, at 450 eV, in a periodic amorphous cell of about 72 metal atoms, made self-consistent at the one k-point (¼, ¼, ¼). Each run begins with a rough one in PBEsol, which in a charged cell gives a BRMIX warning, as it starts from neutral atoms. Every run is a single point at a structure that r²SCAN relaxed in our DFT code, in a cell that a learned potential had quenched. A defect's structure is a minimum from a search about one site. It needn't be the lowest there, nor its charge the stable one. The cell has one defect for about 100 O, and a uniform background cancels any charge. Its O are matched to the perfect film's by the least movement, which also names any vacant site, and a distance from the defect is from the nearest of that site and its H. r²SCAN and LAK are meta-GGAs, and HSE06 is a screened hybrid. A shift is a core electron's binding energy, as XPS sees it, less its element's mean in the perfect cell. An initial-state shift has no hole, and is that of the depth of r²SCAN's 1s level, for the metals too. A shift with the hole comes from the cost in total energy of taking an electron from one atom's O 1s, In 3d, Ga 2p or Zn 2p shell and out of the cell, while the valence electrons relax, without spin, and the atoms and the other core electrons are held. That cost less the 1s level's depth is set against its mean over eight O, or two atoms of that metal, drawn at random from the perfect cell, and the difference is added to the initial-state shift. A defect's cell is aligned with the perfect one on the levels of the half of the atoms that lie furthest from the defect. The atoms described are any hydroxyl's O, the nearest metal to any H on metal and, where electrons are trapped, the nearby metal or pair of metals whose spheres gain most s electrons in r²SCAN. Beside an H, those must also match the metals that hold the electrons in our DFT code. If that leaves no O or no metal, the most changed one is added, which is that within 4 Å whose 1s level the defect moves most, up or down. In, Ga and Zn count as bonded to O within 2.65, 2.35 and 2.5 Å, and to H within 2.45, 2.2 and 2.25, and H to O within 1.3.", "film's_making": "The film is modelled by 6 cubic, periodic and stoichiometric cells of 168 atoms, with no surface and no hydrogen of their own. A learned potential cooled each from a melt, at 10 K/ps from 1,900 to 700 K, at no pressure. 2 more of this film's cells were dropped for beginning to crystallise. r²SCAN relaxed the cells to zero pressure, though a cube keeps a shear stress of about 1 GPa, and aged them: it put a vacancy (neutral, and +2) or a proton at each O, or a hydride beside each metal atom, relaxed, undid that and relaxed again, and kept any form that was over 0.04 eV lower with no O–O or metal–metal bond. A wider search can still find lower ones. A sputtered or ALD film isn't made so, and its structure may differ.", "known_errors": "An initial-state shift can have the wrong sign beside a defect: in our first 450 or so defects, r²SCAN's hole added 0.4 to 1.0 eV at a hydroxyl, and took 0.3 to 1.0 eV from a metal with trapped electrons, 0.2 ± 0.1 from a hydride's metal and 0.1 ± 0.2 from an O beside a vacancy. Beside a charged defect that was alone, with no free carriers, the shifts would be roughly 0.2 eV higher for each positive charge and lower for each negative one, which can be 100% of them, and that isn't added. The few drawn atoms leave the zero of the shifts with a hole unsure by about 0.04 eV, or 8% of a shift of 0.5 eV. In five defects' cells, a cutoff of 600 eV or four k-points moved r²SCAN's shifts by at most 0.01 eV, or 2% of their mean size. Between gases, such shifts were within about 5% of those of PySCF with all electrons, though each metal had only two or three gases. No larger cell was tried, and no second code has repeated a film.", "lab_check": "Against hydroxyls' measured O 1s shifts in eight crystalline hydroxides and oxyhydroxides, r²SCAN's were 14% (0.16 eV) off on average, mostly too small, which passes our bar of 25%. LAK's and HSE06's were 12% off. In amorphous InGaZnO₄, ZnGa₂O₄ and ZnAl₂O₄, seven separations of O 1s from a metal's line, less the same in that metal's own oxide, were 92% (0.23 eV) off in r²SCAN, which misses that bar, though the sources themselves scatter by 0.1 to 0.3 eV. The shifts of metal–metal bonds in GaSe and InSe had the right sign and were 33% too small, but are too few for a test. No shift at a vacancy or a hydride was checked.", "series": "XPS shifts: oxygen vacancies in amorphous In–Ga–Zn oxide (In:Ga:Zn = 5:1:3)", "cell": {"name": "cell 1, site 118", "atoms_with_no_defect": "In40 Ga8 Zn24 O96", "side_Å": 12.89, "film's_density_g/cm³": 6.31}, "charge": "0", "metals_about_the_vacant_site_in_the_perfect_film": "In3Zn", "atoms_within_4_Å_of_the_defect_or_described_below,_by_their_numbers_in_this_cell,_xyz_in_Å": "the vacant site: 0.00 0.00 0.00; Zn 59: -1.34 -0.31 -0.85; In 17: -0.67 1.59 1.07; In 21: 0.89 -1.11 1.73; In 35: 1.92 -0.25 -1.49; O 98: 2.48 -0.23 0.51; O 102: 0.11 0.21 -2.63; O 144: 1.06 0.99 2.38; O 160: -1.76 0.49 2.38; O 138: 1.30 -2.25 -1.50; O 109: -0.87 -2.20 2.00; O 74: 0.66 3.03 0.00; O 100: -2.15 -2.28 -0.87; O 136: -2.80 0.28 -1.97; O 124: -2.41 2.67 0.04; In 23: -2.79 -1.24 2.00; O 80: 2.17 1.95 -2.40; Ga 40: 0.53 1.97 -3.22; In 14: -0.53 -3.33 -1.81; Zn 49: -1.05 3.66 -0.94; In 30: 3.11 1.53 1.90", "about_this_form": ["In r²SCAN this form's highest filled level lies over the conduction edge or within 0.3 eV of it, so in a larger cell the band may take its electrons."], "atoms": [{"line": "O 1s of atom 98", "is": "the most changed O within 4 Å", "neighbours_(and_how_many_O_each_metal_has)": "In at 2.08 Å (5 O), In at 2.16 Å (6 O), In at 2.19 Å (5 O), In at 2.33 Å (6 O)", "from_the_defect_Å": 2.54, "in_the_perfect_film": "In at 2.09 Å (6 O), In at 2.11 Å (6 O), In at 2.24 Å (6 O), In at 2.25 Å (6 O)", "moved_from_there_Å": 0.17, "initial-state_shift_in_r²SCAN_eV": 0.21, "of_which_the_change_from_the_perfect_film_eV": 0.42, "shift_with_the_hole_eV": {"r²SCAN": 0.03, "LAK": 0.01, "HSE06": 0.03}}, {"line": "In 3d of atom 17", "is": "a metal with a share of the trapped electrons", "neighbours": "O at 2.03, 2.23, 2.25, 2.25 and 2.30 Å; nearest metal Zn at 2.79 Å", "from_the_defect_Å": 2.03, "in_the_perfect_film": "O at 2.02, 2.17, 2.17, 2.19, 2.20 and 2.28 Å; nearest metal Zn at 2.92 Å", "moved_from_there_Å": 0.21, "s_electrons_gained_in_r²SCAN": 0.06, "initial-state_shift_in_r²SCAN_eV": -0.16, "of_which_the_change_from_the_perfect_film_eV": 0.39, "shift_with_the_hole_eV": {"r²SCAN": -0.69, "LAK": -0.74, "HSE06": -0.79}}, {"line": "Zn 2p of atom 59", "is": "a metal with a share of the trapped electrons", "neighbours": "O at 1.93, 2.13 and 2.35 Å; nearest metal In at 2.79 Å", "from_the_defect_Å": 1.62, "in_the_perfect_film": "O at 1.86, 1.86, 2.05 and 2.32 Å; nearest metal Zn at 2.84 Å", "moved_from_there_Å": 0.27, "s_electrons_gained_in_r²SCAN": 0.05, "initial-state_shift_in_r²SCAN_eV": 1.02, "of_which_the_change_from_the_perfect_film_eV": 0.43, "shift_with_the_hole_eV": {"r²SCAN": 0.15, "LAK": 0.14, "HSE06": 0.08}}], "other_atoms_within_4_Å": {"columns": "the atom (and its neighbours), its distance from the defect in Å, its initial-state shift in r²SCAN, and the change in that from the perfect film, in eV", "rows": ["In 21 (5 O, was 6 O) 2.24 0.35 0.36", "In 35 (5 O, was 6 O) 2.45 0.56 0.35", "O 102 (InGa2Zn) 2.64 1.07 0.31", "O 144 (In3Zn) 2.79 -0.22 0.29", "O 160 (In3) 3.00 -0.88 0.01", "O 138 (In3) 3.00 -0.30 0.09", "O 109 (In2Zn2) 3.10 -0.15 0.08", "O 74 (In2Zn2) 3.10 0.24 0.00", "O 100 (In2Zn2) 3.25 0.09 -0.10", "O 136 (In2Zn2) 3.44 -0.26 -0.15", "O 124 (In3Zn) 3.60 -0.05 -0.02", "In 23 (5 O) 3.65 -0.37 -0.04", "O 80 (In2GaZn) 3.78 0.70 0.07", "Ga 40 (4 O) 3.81 0.47 0.16", "In 14 (5 O) 3.83 0.01 -0.05", "Zn 49 (4 O) 3.92 0.26 0.16", "In 30 (6 O) 3.95 0.31 0.29"]}, "initial-state_shifts_in_r²SCAN_of_the_cell's_95_O": {"mean_change_from_the_perfect_film_of_the_11_within_4_Å_eV": 0.09, "greatest_eV": {"here": 1.23, "at_the_same_sites_in_the_perfect_film": 1.18}, "number_over_+0.8_eV": {"here": 4, "at_the_same_sites_in_the_perfect_film": 2}}, "mean_seconds_for_one_hole_on_16_vCPUs,_with_the_last_two_starting_from_r²SCAN's_orbitals": {"the start in PBEsol": 253, "r²SCAN": 419, "LAK": 590, "HSE06": 2593}, "run_times": ["r²SCAN ground state, with core levels and field gradients, in VASP, 2 runs (167 to 168 atoms): 677 to 720 s each on 16 vCPUs (AMD EPYC, Intel Xeon).", "single points with a core hole in r²SCAN, then LAK, then HSE06, in VASP, 3 runs (167 atoms): 3,537 to 4,327 s each on 16 vCPUs (AMD EPYC, Intel Xeon).", "LAK ground state, with core levels and field gradients, in VASP (167 atoms): 584 s on 16 vCPUs (AMD EPYC).", "HSE06 ground state, with core levels and field gradients, in VASP (167 atoms): 3,458 s on 16 vCPUs (AMD EPYC)."]}